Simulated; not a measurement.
{"film": "amorphous In–Ga–Zn oxide (In:Ga:Zn = 4:1:1)", "defect": "an oxygen vacancy", "method": "Plane-wave PAW DFT in VASP 6.6.1, with the potentials In_d, Ga_d_GW, Zn, O and H, at 450 eV, in a periodic amorphous cell of about 72 metal atoms, made self-consistent at the one k-point (¼, ¼, ¼). Each run begins with a rough one in PBEsol, which in a charged cell gives a BRMIX warning, as it starts from neutral atoms. Every run is a single point at a structure that r²SCAN relaxed in our DFT code, in a cell that a learned potential had quenched. A defect's structure is a minimum from a search about one site. It needn't be the lowest there, nor its charge the stable one. The cell has one defect for about 100 O, and a uniform background cancels any charge. Its O are matched to the perfect film's by the least movement, which also names any vacant site, and a distance from the defect is from the nearest of that site and its H. r²SCAN and LAK are meta-GGAs, and HSE06 is a screened hybrid. A hyperfine coupling, as ESR or ENDOR sees it, is between the cell's one unpaired electron and a nucleus, with the atoms at rest, scalar relativity and no spin–orbit coupling. It has an isotropic (Fermi contact) part and a dipolar one, and its principal values include both. The core's polarisation is included for O, and left out for the metals. The nuclear g-factors are 5.586 for ¹H, −0.758 for ¹⁷O, 1.231 for ¹¹⁵In, 1.344 for ⁶⁹Ga and 0.350 for ⁶⁷Zn, from PySCF's table. An atom's spin is that within its own sphere, so the atoms' spins add up to less than one, and H's small sphere holds only about 37% of a neutral H atom's. The spread is the share of the atoms over which the spin lies, by the participation ratio of their spins' sizes. The pattern's standard deviation is that in field of all the ESR lines together, resolved splittings included, from the couplings of all the cell's In, Ga and H, taken as those isotopes, over all directions, at a g of 2 and in a much greater field. It isn't one line's width, and where one nucleus gives most of it, ESR may see separate lines. In, Ga and Zn count as bonded to O within 2.65, 2.35 and 2.5 Å, and to H within 2.45, 2.2 and 2.25, and H to O within 1.3.", "film's_making": "The film is modelled by 7 cubic, periodic and stoichiometric cells of 174 atoms, with no surface and no hydrogen of their own. A learned potential cooled each from a melt, at 10 K/ps from 1,900 to 700 K, at no pressure. 1 more of this film's cells was dropped for beginning to crystallise. r²SCAN relaxed the cells to zero pressure, though a cube keeps a shear stress of about 1 GPa, and aged them: it put a vacancy (neutral, and +2) or a proton at each O, or a hydride beside each metal atom, relaxed, undid that and relaxed again, and kept any form that was over 0.04 eV lower with no O–O or metal–metal bond. A wider search can still find lower ones. A sputtered or ALD film isn't made so, and its structure may differ.", "known_errors": "Such a form is almost never the stable one, and many sites have none. Of about 2,100, 99% lay over the mean of the two neighbouring charges in HSE06, and a neutral H atom by 1.7 to 3.2 eV. In eight small radicals in r²SCAN, each element's largest principal values were on average within 3% of those of PySCF with all electrons. In another, whose spin lies in a p orbital of O, r²SCAN's isotropic part there was 50% too large, and HSE06's 4%. At a Zn with spin in its d shell, the core's term that is left out can exceed the isotropic coupling. In six defects' cells in r²SCAN, four k-points moved the largest isotropic coupling by at most 3%, though in three the gap closed, so a larger cell, which wasn't tried, might not hold the electron so. LAK's and HSE06's values are at r²SCAN's structure, and would differ at their own. No second code has repeated a film.", "lab_check": "Against the largest principal values at ten nuclei, of interstitial Zn in ZnSe, H in CaF₂, muonium in MgO and the radicals ZnH, GaO and InO, HSE06's median miss was 5%, with eight within 30%, which passes our bars of 15% and three quarters. r²SCAN's was 5%, and LAK's 6%. But the only Ga and In among them, in GaO and InO, were 46 and 68% too small in HSE06, 30 and 44% in r²SCAN, and 10 and 12% in LAK. We found no measured coupling of a vacancy, or in a film.", "series": "Hyperfine couplings: oxygen vacancies in amorphous In–Ga–Zn oxide (In:Ga:Zn = 4:1:1)", "cell": {"name": "cell 6, site 143", "atoms_with_no_defect": "In48 Ga12 Zn12 O102", "side_Å": 13.17, "film's_density_g/cm³": 6.37}, "charge": "+1", "metals_about_the_vacant_site_in_the_perfect_film": "In3Zn2", "atoms_within_4_Å_of_the_defect_or_described_below,_by_their_numbers_in_this_cell,_xyz_in_Å": "the vacant site: 0.00 0.00 0.00; In 44: 0.46 2.02 1.13; Zn 65: 2.12 -0.13 -1.17; In 30: 0.99 -1.53 1.66; Zn 69: -0.60 -2.18 -1.12; O 147: 1.86 1.73 -0.46; In 1: -2.54 -0.61 0.36; O 78: 1.23 0.47 2.30; O 77: 0.89 -1.44 -2.09; O 143: -2.04 -0.99 -1.75; O 72: -0.17 -2.93 0.63; O 107: 2.65 -1.44 0.25; O 132: -0.78 2.97 -0.29; O 155: 0.15 1.29 -3.09; O 94: -3.19 1.35 0.18; O 161: -0.78 -1.33 3.16; In 11: 0.74 2.90 -1.90; O 90: -1.11 2.12 2.62; In 33: -0.59 -0.64 -3.49; In 26: -0.34 0.59 3.93; In 31: -5.37 -2.00 1.97", "about_this_form": ["In r²SCAN this form's highest filled level lies over the conduction edge or within 0.6 eV of it, so in a larger cell the band may take its electrons."], "electrons": "one more than O²⁻, OH⁻, H⁻ and H₂ need", "spin's_spread": {"r²SCAN": 0.053, "LAK": 0.045, "HSE06": 0.04}, "atom_with_the_most_spin_in_its_sphere": {"r²SCAN": "In 1", "LAK": "In 1", "HSE06": "In 1"}, "nuclei,_which_are_any_H_and_the_atoms_with_the_most_spin_or_contact_density": [{"nucleus": "¹¹⁵In of atom 1", "neighbours": "O at 2.07, 2.17, 2.21 and 2.24 Å; nearest metal Zn at 2.91 Å", "from_the_defect_Å": 2.64, "in_the_perfect_film": "O at 2.08, 2.13, 2.18, 2.19, 2.25 and 2.27 Å; nearest metal In at 2.99 Å", "moved_from_there_Å": 2.42, "spin_in_s,_p_and_d": {"r²SCAN": "0.117 0.062 0.002", "LAK": "0.129 0.071 -0.002", "HSE06": "0.139 0.062 0.004"}, "isotropic_coupling_MHz": {"r²SCAN": 3698, "LAK": 3921, "HSE06": 3976}, "principal_values_MHz": {"r²SCAN": [3631, 3636, 3827], "LAK": [3844, 3849, 4070], "HSE06": [3903, 3908, 4118]}}, {"nucleus": "¹⁷O of atom 143", "neighbours_(and_how_many_O_each_metal_has)": "Zn at 1.97 Å (4 O), In at 2.16 Å (5 O), In at 2.21 Å (4 O), In at 2.29 Å (6 O)", "from_the_defect_Å": 2.87, "in_the_perfect_film": "Zn at 1.99 Å (5 O), In at 2.08 Å (6 O), In at 2.15 Å (5 O), In at 2.23 Å (6 O)", "moved_from_there_Å": 0.26, "spin_in_s,_p_and_d": {"r²SCAN": "0.008 0.054 0.000", "LAK": "0.008 0.059 0.000", "HSE06": "0.009 0.056 0.000"}, "isotropic_coupling_MHz": {"r²SCAN": -70.1, "LAK": -73.1, "HSE06": -75.7}, "principal_values_MHz": {"r²SCAN": [-59.4, -59.7, -91.3], "LAK": [-62.4, -62.9, -94.1], "HSE06": [-64.1, -64.3, -98.7]}}, {"nucleus": "¹⁷O of atom 94", "neighbours_(and_how_many_O_each_metal_has)": "Ga at 1.93 Å (4 O), In at 2.07 Å (4 O), In at 2.27 Å (6 O), In at 2.51 Å (6 O)", "from_the_defect_Å": 3.47, "in_the_perfect_film": "Ga at 1.92 Å (4 O), In at 2.13 Å (6 O), In at 2.30 Å (6 O), In at 2.34 Å (6 O)", "moved_from_there_Å": 0.14, "spin_in_s,_p_and_d": {"r²SCAN": "0.005 0.048 0.000", "LAK": "0.005 0.053 0.000", "HSE06": "0.005 0.049 0.000"}, "isotropic_coupling_MHz": {"r²SCAN": -40.4, "LAK": -42.1, "HSE06": -42.5}, "principal_values_MHz": {"r²SCAN": [-30.6, -31.3, -59.4], "LAK": [-32.0, -32.6, -61.5], "HSE06": [-32.3, -32.9, -62.4]}}, {"nucleus": "¹¹⁵In of atom 30", "neighbours": "O at 2.09, 2.10, 2.12, 2.17 and 2.33 Å; nearest metal Ga at 3.14 Å", "from_the_defect_Å": 2.46, "in_the_perfect_film": "O at 2.12, 2.14, 2.15, 2.23, 2.24 and 2.31 Å; nearest metal Zn at 3.06 Å", "moved_from_there_Å": 0.22, "spin_in_s,_p_and_d": {"r²SCAN": "0.006 0.001 0.001", "LAK": "0.005 0.000 0.002", "HSE06": "0.007 0.002 0.001"}, "isotropic_coupling_MHz": {"r²SCAN": 188, "LAK": 134, "HSE06": 191}, "principal_values_MHz": {"r²SCAN": [184, 184, 196], "LAK": [130, 130, 143], "HSE06": [186, 186, 200]}}, {"nucleus": "¹¹⁵In of atom 31", "neighbours": "O at 2.08, 2.11, 2.17, 2.23, 2.39 and 2.54 Å; nearest metal In at 3.22 Å", "from_the_defect_Å": 6.06, "in_the_perfect_film": "O at 2.05, 2.12, 2.13, 2.23, 2.40 and 2.46 Å; nearest metal In at 3.19 Å", "moved_from_there_Å": 0.09, "spin_in_s,_p_and_d": {"r²SCAN": "0.004 0.001 0.001", "LAK": "0.003 0.001 0.000", "HSE06": "0.004 0.001 0.001"}, "isotropic_coupling_MHz": {"r²SCAN": 119, "LAK": 92, "HSE06": 107}, "principal_values_MHz": {"r²SCAN": [118, 118, 122], "LAK": [91, 91, 96], "HSE06": [105, 105, 110]}}, {"nucleus": "¹¹⁵In of atom 44", "neighbours": "O at 2.09, 2.09, 2.11, 2.14 and 2.17 Å; nearest metal In at 3.14 Å", "from_the_defect_Å": 2.36, "in_the_perfect_film": "O at 2.10, 2.12, 2.18, 2.19, 2.20 and 2.25 Å; nearest metal In at 3.17 Å", "moved_from_there_Å": 0.14, "spin_in_s,_p_and_d": {"r²SCAN": "0.003 0.001 0.001", "LAK": "0.002 0.001 0.002", "HSE06": "0.003 0.002 0.001"}, "isotropic_coupling_MHz": {"r²SCAN": 89.4, "LAK": 59.8, "HSE06": 84.9}, "principal_values_MHz": {"r²SCAN": [86.1, 86.4, 95.8], "LAK": [56.4, 56.7, 66.2], "HSE06": [81.0, 81.3, 92.3]}}], "ESR_pattern's_standard_deviation_mT": {"whole": {"r²SCAN": 381.0, "LAK": 403.2, "HSE06": 409.3}, "without_the_nucleus_that_adds_most": {"r²SCAN": 33.3, "LAK": 24.2, "HSE06": 30.6}}, "run_times": ["r²SCAN single point with spin, and hyperfine couplings, in VASP (173 atoms): 2,160 s on 16 vCPUs (AMD EPYC).", "LAK single point with spin, and hyperfine couplings, in VASP (173 atoms): 3,415 s on 16 vCPUs (AMD EPYC).", "HSE06 single point with spin, and hyperfine couplings, in VASP (173 atoms): 3,739 s on 32 vCPUs (AMD EPYC)."]}